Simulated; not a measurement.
{"formula": "YAgTe2", "space_group": "Amm2", "property": "electric field gradients and quadrupole couplings", "method": {"name": "r²SCAN+rVV10", "program": "dft", "known_error": "In our tests on 74 crystals, 83 quadrupole couplings of various elements lay typically 10% from the measured ones, and within 25% four times in five, though small ones can be far off."}, "notes": ["The gradients are for atoms at rest. Vzz is the tensor's principal value of largest size. A site's number counts its element's sites in the structure's order.", "Spin–orbit coupling is left out, which can move the gradients at and beside Te. In our tests it moved some heavy elements' by next to nothing, and Bi's in Bi₂Se₃ by over half."], "caution": "Some of these results are doubtful; see the notes after them.", "structure": {"cell": {"a": 4.174, "b": 4.015, "c": 13.348}, "sites": [["Ag", "2a", 0, 0, 0], ["Y", "2b", 0.5, 0, 0.2004], ["Te", "2a", 0, 0, 0.7858], ["Te", "2b", 0.5, 0, 0.5255]], "relaxed_in": "r²SCAN+rVV10", "starting_structure": "a calculated one from the Alexandria database"}, "values": {"sites": {"Ag": {"Vzz_1e21_V_per_m2": -1.65, "asymmetry": 0.66, "Vzz_axis": "along a"}, "Y": {"Vzz_1e21_V_per_m2": -4.54, "asymmetry": 0.63}, "Te1": {"Vzz_1e21_V_per_m2": -0.99, "asymmetry": 0.32}, "Te2": {"Vzz_1e21_V_per_m2": -25.2, "asymmetry": 0.74}}}, "ground_state": {"method": "r²SCAN+rVV10", "program": "dft", "energy_above_hull_meV_per_atom": 72, "magnetic_order": "none"}, "notes_on_the_results": {"notes": ["By Löwdin's projections, Ag's d orbitals hold 9.84 electrons, and dxy + dx²−y² − (dxz + dyz)/2 − dz² is 0.00, with z along the axis of Vzz. These counts move charge from anions to cations, so they compare only between sites with like neighbours, and to about 0.03 electron. A positive imbalance makes Vzz more positive, but uneven p orbitals, which aren't counted, often outweigh it.", "At Y, Te1 and Te2, a coarser mesh of k-points may change the gradient by up to a quarter, or by 0.04 × 10²¹ V/m² where it is small.", "The remaining notes are on the crystal's structure and ground state.", "Another structure of this formula, one from the Materials Project in space group P-42_1m, lies 70 meV per atom below the crystal."]}, "run_times": {"this_property": ["r²SCAN+rVV10 single point with electric field gradients, 2 runs (4 atoms): 26 s (3,528 k-points) and 58 s (9,600 k-points) on 16 vCPUs (Intel Xeon).", "r²SCAN+rVV10 single point (4 atoms, 1,944 k-points): 35 s on 16 vCPUs (Intel Xeon).", "Together these used 32 vCPU-minutes."]}}